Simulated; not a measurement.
{"material": "amorphous BeHfO₃ on GaN", "family": "amorphous insulators on GaN and silicon carbide", "design": {"channel": "GaN", "host": "Be", "guest": "Hf", "share": 0.5, "nitrogen": 0}, "what": "one periodic stack of amorphous BeHfO₃ and GaN(0001), with two interfaces", "formula": "Be24Ga120Hf24H18N120O81", "method": "Quenched from the melt with the learned potential PET-MAD, and partly relaxed in r²SCAN with the channel's inner planes held. The barriers use this stack's line-up, HSE06 edges for the channel, and dielectric-dependent PBE0 edges for the vibrating glass. The channel is two mirrored halves, whose backs are capped with hydrogen and face each other across a gap.", "check_against_measurements": {"summary": "Barriers for holes were compared with 18 photoemission values from three groups, mostly of simple oxides on GaN. A change of insulator within one group's values was 0.63 eV off, against 1.03 eV for predicting no change, but among the metal oxides alone it was hardly better than predicting no change. Barriers for electrons failed the same check (1.6 eV off, no better than no change), and oxynitrides, the interface's own dipole and the other properties are unchecked.", "properties": {"barrier for holes": {"bar": "missed, with an error in a change of 0.63 eV, where 0.5 was allowed and predicting no change gives 1.03", "least_change_taken_as_resolved": "0.65 eV"}}, "failed": {"barrier for electrons": "an error in a change of 1.63 eV, against a bar of 0.50 and 1.60 for predicting no change"}}, "known_limit": "Against 12 measured cases on GaN and SiC, ten of this method's conduction edges were within about 0.8 eV, as often high as low. MgO's was about 3 eV too low, and that of an oxide of Al and Ti 1.5 eV too high. So a change in the barrier for electrons between insulators was no better than predicting none.", "caveats": ["By our own rule, a cell is partly crystallised if its cations' strongest Bragg peak is over half a perfect crystal's. Glassy ones have 0.15 to 0.4 of it, and some lie between.", "The hybrid's gaps of these glasses can miss those of real films by about 2 eV either way. Silica's is 9.9 eV against a measured 8.9 (Afanas'ev and Stesmans, 2000), and MgO's barriers on GaN are 2.3 eV for holes and 0.1 for electrons, against a measured 1.2 and 2.8 (Supardan and colleagues, 2019)."], "against_photoemission": "This very pair wasn't compared. In the check's HfO₂ on GaN, the barrier for holes is 0.31 eV above the median of 2 series of measurements (whose values span 1.3 eV). This design may miss by another amount.", "quench_ps": 13.8, "partly_crystallised": false, "strongest_bragg_peak_of_the_cations": 0.202, "barriers_ev": {"electrons": 1.911, "holes": 1.48}, "r2scan_gap_at_one_k_point_ev": 2.429, "largest_force_left_ev_angstrom": 0.073, "structure_from_learned_potential": {"lattice_angstrom": [[9.567, 5.524, 0.0], [-9.567, 5.524, 0.0], [0.0, 0.0, 43.926]], "sites_fractional": [["Ga", 0.0046, 0.498, 0.6368], ["Ga", 0.1781, 0.8381, 0.6414], ["Ga", 0.0005, 0.9965, 0.6396], ["Ga", 0.1663, 0.3336, 0.6374], ["Ga", 0.337, 0.6681, 0.6385], ["Ga", 0.3314, 0.1679, 0.6385], ["Ga", 0.4974, 0.5006, 0.639], ["Ga", 0.663, 0.8299, 0.6386], ["Ga", 0.5112, 0.0019, 0.6346], ["Ga", 0.6677, 0.3314, 0.6411], ["Ga", 0.8333, 0.6635, 0.6349], ["Ga", 0.8367, 0.1674, 0.6402], ["N", 0.17, 0.6692, 0.6251], ["N", 0.3409, 0.0049, 0.6244], ["N", 0.1634, 0.1637, 0.6238], ["N", 0.332, 0.5001, 0.6232], ["N", 0.5011, 0.8299, 0.6216], ["N", 0.5021, 0.3343, 0.6259], ["N", 0.6652, 0.6642, 0.6232], ["N", 0.8327, 0.9979, 0.6255], ["N", 0.6751, 0.1737, 0.6236], ["N", 0.8344, 0.4954, 0.6239], ["N", 0.0073, 0.8325, 0.6249], ["N", 0.9992, 0.3302, 0.6233], ["Ga", 0.1677, 0.6679, 0.58], ["Ga", 0.3337, 0.0005, 0.5798], ["Ga", 0.1659, 0.1662, 0.5795], ["Ga", 0.3332, 0.5004, 0.5794], ["Ga", 0.5002, 0.832, 0.5784], ["Ga", 0.5008, 0.3337, 0.5804], ["Ga", 0.6655, 0.6664, 0.5792], ["Ga", 0.833, 0.9998, 0.5804], ["Ga", 0.6689, 0.1689, 0.5794], ["Ga", 0.8329, 0.4982, 0.5795], ["Ga", 0.0022, 0.834, 0.58], ["Ga", 0.9996, 0.3322, 0.5793], ["N", 0.0, 0.5, 0.565], ["N", 0.1667, 0.8333, 0.565], ["N", 0.0, 0.0, 0.565], ["N", 0.1667, 0.3333, 0.565], ["N", 0.3333, 0.6667, 0.565], ["N", 0.3333, 0.1667, 0.565], ["N", 0.5, 0.5, 0.565], ["N", 0.6667, 0.8333, 0.565], ["N", 0.5, 0.0, 0.565], ["N", 0.6667, 0.3333, 0.565], ["N", 0.8333, 0.6667, 0.565], ["N", 0.8333, 0.1667, 0.565], ["Ga", 0.0, 0.5, 0.5205], ["Ga", 0.1667, 0.8333, 0.5205], ["Ga", 0.0, 0.0, 0.5205], ["Ga", 0.1667, 0.3333, 0.5205], ["Ga", 0.3333, 0.6667, 0.5205], ["Ga", 0.3333, 0.1667, 0.5205], ["Ga", 0.5, 0.5, 0.5205], ["Ga", 0.6667, 0.8333, 0.5205], ["Ga", 0.5, 0.0, 0.5205], ["Ga", 0.6667, 0.3333, 0.5205], ["Ga", 0.8333, 0.6667, 0.5205], ["Ga", 0.8333, 0.1667, 0.5205], ["N", 0.1667, 0.6667, 0.5059], ["N", 0.3333, 1.0, 0.5059], ["N", 0.1667, 0.1667, 0.5059], ["N", 0.3333, 0.5, 0.5059], ["N", 0.5, 0.8333, 0.5059], ["N", 0.5, 0.3333, 0.5059], ["N", 0.6667, 0.6667, 0.5059], ["N", 0.8333, 1.0, 0.5059], ["N", 0.6667, 0.1667, 0.5059], ["N", 0.8333, 0.5, 0.5059], ["N", 0.0, 0.8333, 0.5059], ["N", 1.0, 0.3333, 0.5059], ["Ga", 0.1667, 0.6667, 0.4614], ["Ga", 0.3333, 1.0, 0.4614], ["Ga", 0.1667, 0.1667, 0.4614], ["Ga", 0.3333, 0.5, 0.4614], ["Ga", 0.5, 0.8333, 0.4614], ["Ga", 0.5, 0.3333, 0.4614], ["Ga", 0.6667, 0.6667, 0.4614], ["Ga", 0.8333, 1.0, 0.4614], ["Ga", 0.6667, 0.1667, 0.4614], ["Ga", 0.8333, 0.5, 0.4614], ["Ga", 0.0, 0.8333, 0.4614], ["Ga", 1.0, 0.3333, 0.4614], ["N", 0.0, 0.5, 0.4468], ["N", 0.1667, 0.8333, 0.4468], ["N", 0.0, 0.0, 0.4468], ["N", 0.1667, 0.3333, 0.4468], ["N", 0.3333, 0.6667, 0.4468], ["N", 0.3333, 0.1667, 0.4468], ["N", 0.5, 0.5, 0.4468], ["N", 0.6667, 0.8333, 0.4468], ["N", 0.5, 0.0, 0.4468], ["N", 0.6667, 0.3333, 0.4468], ["N", 0.8333, 0.6667, 0.4468], ["N", 0.8333, 0.1667, 0.4468], ["Ga", 0.0, 0.5, 0.4022], ["Ga", 0.1667, 0.8333, 0.4022], ["Ga", 0.0, 0.0, 0.4022], ["Ga", 0.1667, 0.3333, 0.4022], ["Ga", 0.3333, 0.6667, 0.4022], ["Ga", 0.3333, 0.1667, 0.4022], ["Ga", 0.5, 0.5, 0.4022], ["Ga", 0.6667, 0.8333, 0.4022], ["Ga", 0.5, 0.0, 0.4022], ["Ga", 0.6667, 0.3333, 0.4022], ["Ga", 0.8333, 0.6667, 0.4022], ["Ga", 0.8333, 0.1667, 0.4022], ["N", 0.1667, 0.6667, 0.3877], ["N", 0.3333, 1.0, 0.3877], ["N", 0.1667, 0.1667, 0.3877], ["N", 0.3333, 0.5, 0.3877], ["N", 0.5, 0.8333, 0.3877], ["N", 0.5, 0.3333, 0.3877], ["N", 0.6667, 0.6667, 0.3877], ["N", 0.8333, 1.0, 0.3877], ["N", 0.6667, 0.1667, 0.3877], ["N", 0.8333, 0.5, 0.3877], ["N", 0.0, 0.8333, 0.3877], ["N", 1.0, 0.3333, 0.3877], ["H", 0.3333, 1.0, 0.3644], ["H", 0.1667, 0.1667, 0.3644], ["H", 0.3333, 0.5, 0.3644], ["H", 0.5, 0.8333, 0.3644], ["H", 0.6667, 0.6667, 0.3644], ["H", 0.6667, 0.1667, 0.3644], ["H", 0.8333, 0.5, 0.3644], ["H", 0.0, 0.8333, 0.3644], ["H", 1.0, 0.3333, 0.3644], ["Ga", 0.9988, 0.4974, 0.0042], ["Ga", 0.165, 0.8395, 0.9995], ["Ga", 0.9959, 0.0003, 0.9994], ["Ga", 0.16, 0.3321, 0.0008], ["Ga", 0.3333, 0.6665, 0.004], ["Ga", 0.3283, 0.1658, 0.9956], ["Ga", 0.4992, 0.4997, 0.0009], ["Ga", 0.6676, 0.8354, 0.0016], ["Ga", 0.4973, 0.998, 0.9978], ["Ga", 0.6674, 0.3331, 0.9987], ["Ga", 0.8303, 0.6678, 0.0007], ["Ga", 0.835, 0.1682, 1.0], ["N", 0.165, 0.6714, 0.0148], ["N", 0.3333, 0.0037, 0.0134], ["N", 0.1646, 0.1664, 0.0133], ["N", 0.3298, 0.4967, 0.0157], ["N", 0.5008, 0.8356, 0.0151], ["N", 0.497, 0.3292, 0.0126], ["N", 0.6651, 0.6667, 0.0152], ["N", 0.8339, 0.0022, 0.0157], ["N", 0.6646, 0.1646, 0.013], ["N", 0.8304, 0.5016, 0.0151], ["N", 0.9974, 0.8344, 0.0141], ["N", 0.9976, 0.3312, 0.017], ["Ga", 0.1664, 0.6681, 0.0596], ["Ga", 0.3339, 0.0013, 0.0581], ["Ga", 0.167, 0.1665, 0.0583], ["Ga", 0.3328, 0.4988, 0.0597], ["Ga", 0.5011, 0.8349, 0.0594], ["Ga", 0.4991, 0.3317, 0.0579], ["Ga", 0.6665, 0.6667, 0.0594], ["Ga", 0.8342, 0.0009, 0.0594], ["Ga", 0.6664, 0.1662, 0.0581], ["Ga", 0.832, 0.5, 0.0594], ["Ga", 0.9999, 0.8337, 0.0589], ["Ga", 0.9998, 0.3321, 0.0603], ["N", 0.0, 0.5, 0.0737], ["N", 0.1667, 0.8333, 0.0737], ["N", 0.0, 0.0, 0.0737], ["N", 0.1667, 0.3333, 0.0737], ["N", 0.3333, 0.6667, 0.0737], ["N", 0.3333, 0.1667, 0.0737], ["N", 0.5, 0.5, 0.0737], ["N", 0.6667, 0.8333, 0.0737], ["N", 0.5, 0.0, 0.0737], ["N", 0.6667, 0.3333, 0.0737], ["N", 0.8333, 0.6667, 0.0737], ["N", 0.8333, 0.1667, 0.0737], ["Ga", 0.0, 0.5, 0.1183], ["Ga", 0.1667, 0.8333, 0.1183], ["Ga", 0.0, 0.0, 0.1183], ["Ga", 0.1667, 0.3333, 0.1183], ["Ga", 0.3333, 0.6667, 0.1183], ["Ga", 0.3333, 0.1667, 0.1183], ["Ga", 0.5, 0.5, 0.1183], ["Ga", 0.6667, 0.8333, 0.1183], ["Ga", 0.5, 0.0, 0.1183], ["Ga", 0.6667, 0.3333, 0.1183], ["Ga", 0.8333, 0.6667, 0.1183], ["Ga", 0.8333, 0.1667, 0.1183], ["N", 0.1667, 0.6667, 0.1328], ["N", 0.3333, 1.0, 0.1328], ["N", 0.1667, 0.1667, 0.1328], ["N", 0.3333, 0.5, 0.1328], ["N", 0.5, 0.8333, 0.1328], ["N", 0.5, 0.3333, 0.1328], ["N", 0.6667, 0.6667, 0.1328], ["N", 0.8333, 1.0, 0.1328], ["N", 0.6667, 0.1667, 0.1328], ["N", 0.8333, 0.5, 0.1328], ["N", 0.0, 0.8333, 0.1328], ["N", 1.0, 0.3333, 0.1328], ["Ga", 0.1667, 0.6667, 0.1774], ["Ga", 0.3333, 1.0, 0.1774], ["Ga", 0.1667, 0.1667, 0.1774], ["Ga", 0.3333, 0.5, 0.1774], ["Ga", 0.5, 0.8333, 0.1774], ["Ga", 0.5, 0.3333, 0.1774], ["Ga", 0.6667, 0.6667, 0.1774], ["Ga", 0.8333, 1.0, 0.1774], ["Ga", 0.6667, 0.1667, 0.1774], ["Ga", 0.8333, 0.5, 0.1774], ["Ga", 0.0, 0.8333, 0.1774], ["Ga", 1.0, 0.3333, 0.1774], ["N", 0.0, 0.5, 0.1919], ["N", 0.1667, 0.8333, 0.1919], ["N", 0.0, 0.0, 0.1919], ["N", 0.1667, 0.3333, 0.1919], ["N", 0.3333, 0.6667, 0.1919], ["N", 0.3333, 0.1667, 0.1919], ["N", 0.5, 0.5, 0.1919], ["N", 0.6667, 0.8333, 0.1919], ["N", 0.5, 0.0, 0.1919], ["N", 0.6667, 0.3333, 0.1919], ["N", 0.8333, 0.6667, 0.1919], ["N", 0.8333, 0.1667, 0.1919], ["Ga", 0.0, 0.5, 0.2365], ["Ga", 0.1667, 0.8333, 0.2365], ["Ga", 0.0, 0.0, 0.2365], ["Ga", 0.1667, 0.3333, 0.2365], ["Ga", 0.3333, 0.6667, 0.2365], ["Ga", 0.3333, 0.1667, 0.2365], ["Ga", 0.5, 0.5, 0.2365], ["Ga", 0.6667, 0.8333, 0.2365], ["Ga", 0.5, 0.0, 0.2365], ["Ga", 0.6667, 0.3333, 0.2365], ["Ga", 0.8333, 0.6667, 0.2365], ["Ga", 0.8333, 0.1667, 0.2365], ["N", 0.1667, 0.6667, 0.2511], ["N", 0.3333, 1.0, 0.2511], ["N", 0.1667, 0.1667, 0.2511], ["N", 0.3333, 0.5, 0.2511], ["N", 0.5, 0.8333, 0.2511], ["N", 0.5, 0.3333, 0.2511], ["N", 0.6667, 0.6667, 0.2511], ["N", 0.8333, 1.0, 0.2511], ["N", 0.6667, 0.1667, 0.2511], ["N", 0.8333, 0.5, 0.2511], ["N", 0.0, 0.8333, 0.2511], ["N", 1.0, 0.3333, 0.2511], ["H", 0.3333, 1.0, 0.2743], ["H", 0.1667, 0.1667, 0.2743], ["H", 0.3333, 0.5, 0.2743], ["H", 0.5, 0.8333, 0.2743], ["H", 0.6667, 0.6667, 0.2743], ["H", 0.6667, 0.1667, 0.2743], ["H", 0.8333, 0.5, 0.2743], ["H", 0.0, 0.8333, 0.2743], ["H", 1.0, 0.3333, 0.2743], ["Hf", 0.8845, 0.7165, 0.7696], ["O", 0.2072, 0.4685, 0.8579], ["Hf", 0.8804, 0.531, 0.937], ["O", 0.4975, 0.3327, 0.7205], ["Hf", 0.8113, 0.7852, 0.7031], ["O", 0.018, 0.4615, 0.8239], ["O", 0.2881, 0.613, 0.9055], ["O", 0.1943, 0.7384, 0.8614], ["O", 0.7202, 0.4488, 0.907], ["O", 0.5393, 0.0591, 0.8008], ["O", 0.077, 0.6535, 0.9176], ["O", 0.9757, 0.9538, 0.6809], ["Be", 0.5618, 0.2366, 0.7131], ["O", 0.1478, 0.3533, 0.9582], ["O", 0.4149, 0.7248, 0.8404], ["Hf", 0.8759, 0.0198, 0.8713], ["Hf", 0.0314, 0.7959, 0.8618], ["Be", 0.8451, 0.0228, 0.9477], ["O", 0.378, 0.7046, 0.6795], ["Be", 0.6452, 0.3057, 0.9247], ["O", 0.9082, 0.1732, 0.7578], ["O", 0.7118, 0.663, 0.7398], ["O", 0.8299, 0.6647, 0.9569], ["O", 0.5255, 0.2997, 0.8136], ["O", 0.7178, 0.0747, 0.8651], ["Be", 0.7462, 0.4635, 0.8722], ["O", 0.6858, 0.3309, 0.6845], ["Be", 0.2484, 0.4234, 0.7633], ["O", 0.7667, 0.7777, 0.793], ["O", 0.9774, 0.4589, 0.9635], ["O", 0.4129, 0.9592, 0.8479], ["O", 0.1519, 0.3662, 0.7925], ["Be", 0.7888, 0.3683, 0.7606], ["Be", 0.0497, 0.0244, 0.7124], ["O", 0.0898, 0.1178, 0.8942], ["O", 0.2426, 0.1609, 0.835], ["Be", 0.3192, 0.6213, 0.736], ["O", 0.3207, 0.7684, 0.7414], ["O", 0.3283, 0.6604, 0.9619], ["O", 0.5787, 0.6654, 0.9044], ["Be", 0.5482, 0.452, 0.8256], ["O", 0.927, 0.5772, 0.8672], ["O", 0.6534, 0.7835, 0.6806], ["O", 0.2947, 0.1677, 0.68], ["Be", 0.5169, 0.0268, 0.9239], ["O", 0.1682, 0.8576, 0.9566], ["O", 0.8046, 0.2979, 0.7919], ["Hf", 0.3175, 0.3337, 0.7063], ["O", 0.9148, 0.9279, 0.7368], ["O", 0.467, 0.9661, 0.9564], ["O", 0.4553, 0.5035, 0.6801], ["Be", 0.1799, 0.0196, 0.7636], ["O", 0.3389, 0.1161, 0.7752], ["Be", 0.3144, 0.9045, 0.8783], ["O", 0.6973, 0.3528, 0.9573], ["O", 0.9147, 0.8087, 0.8973], ["Hf", 0.8617, 0.5027, 0.7011], ["O", 0.9598, 0.7016, 0.7244], ["Hf", 0.3861, 0.0979, 0.8185], ["Hf", 0.0126, 0.3082, 0.713], ["Be", 0.6971, 0.1964, 0.8776], ["O", 0.8723, 0.1704, 0.9587], ["O", 0.7451, 0.3263, 0.8573], ["O", 0.8465, 0.1673, 0.6841], ["O", 0.6288, 0.994, 0.7264], ["Hf", 0.6762, 0.0856, 0.7676], ["Hf", 0.2794, 0.7761, 0.9356], ["O", 0.7751, 0.0509, 0.8056], ["Be", 0.1312, 0.7945, 0.8005], ["O", 0.9581, 0.9251, 0.8394], ["O", 0.8125, 0.6351, 0.6766], ["O", 0.8079, 0.9701, 0.9131], ["O", 0.1706, 0.9919, 0.725], ["Be", 0.3142, 0.7982, 0.8375], ["O", 0.9735, 0.3738, 0.9108], ["Be", 0.4907, 0.6581, 0.692], ["Hf", 0.4896, 0.3243, 0.7667], ["Hf", 0.3262, 0.4908, 0.9389], ["O", 0.5777, 0.9894, 0.6722], ["O", 0.175, 0.9234, 0.8227], ["O", 0.7064, 0.8483, 0.8481], ["Hf", 0.2086, 0.2756, 0.8641], ["O", 0.3305, 0.352, 0.7531], ["O", 0.2546, 0.7483, 0.8024], ["Be", 0.6981, 0.0581, 0.6951], ["O", 0.0917, 0.1773, 0.7239], ["Be", 0.9887, 0.0784, 0.7553], ["O", 0.8994, 0.3992, 0.7339], ["O", 0.7903, 0.505, 0.7746], ["Be", 0.9861, 0.328, 0.946], ["O", 0.4414, 0.0775, 0.7092], ["O", 0.98, 0.9894, 0.9563], ["O", 0.7106, 0.8644, 0.961], ["Be", 0.107, 0.8307, 0.7321], ["O", 0.348, 0.598, 0.7768], ["O", 0.3303, 0.3989, 0.8996], ["Hf", 0.5947, 0.9433, 0.8313], ["O", 0.0048, 0.2014, 0.8466], ["O", 0.4223, 0.4536, 0.8442], ["Be", 0.103, 0.0252, 0.8174], ["Be", 0.2895, 0.0387, 0.6987], ["O", 0.108, 0.8391, 0.7677], ["O", 0.4089, 0.9007, 0.9039], ["Be", 0.3727, 0.7704, 0.7753], ["Hf", 0.9497, 0.2478, 0.8049], ["O", 0.4893, 0.5122, 0.9599], ["Hf", 0.0794, 0.5287, 0.8829], ["O", 0.2418, 0.8772, 0.6822], ["O", 0.5411, 0.5085, 0.7899], ["O", 0.1574, 0.3374, 0.6789], ["Hf", 0.2256, 0.5489, 0.8154], ["O", 0.6982, 0.5232, 0.8428], ["O", 0.1966, 0.463, 0.732], ["O", 0.6358, 0.2453, 0.7489], ["O", 0.5427, 0.8477, 0.7828], ["O", 0.6101, 0.1696, 0.9084], ["Hf", 0.5727, 0.6795, 0.7685], ["Hf", 0.4308, 0.5942, 0.8734], ["Hf", 0.7536, 0.7674, 0.9271], ["Hf", 0.4195, 0.8863, 0.704], ["O", 0.0728, 0.0543, 0.7828], ["O", 0.9681, 0.6884, 0.8123], ["O", 0.0011, 0.4817, 0.6793], ["Hf", 0.1383, 0.0124, 0.9285], ["Be", 0.8054, 0.839, 0.8247], ["O", 0.2894, 0.1486, 0.9536], ["Hf", 0.8298, 0.4698, 0.821], ["O", 0.4741, 0.6568, 0.7277], ["O", 0.1973, 0.9379, 0.8899]]}, "structure_after_r2scan": {"lattice_angstrom": [[9.567, 5.524, 0.0], [-9.567, 5.524, 0.0], [0.0, 0.0, 43.926]], "sites_fractional": [["Ga", 0.0048, 0.4987, 0.637], ["Ga", 0.1791, 0.8384, 0.6413], ["Ga", 0.001, 0.9965, 0.6398], ["Ga", 0.1664, 0.3337, 0.638], ["Ga", 0.3375, 0.668, 0.6386], ["Ga", 0.3317, 0.1678, 0.6388], ["Ga", 0.4979, 0.5006, 0.6391], ["Ga", 0.6633, 0.8303, 0.6389], ["Ga", 0.5119, 0.0021, 0.6349], ["Ga", 0.6684, 0.3317, 0.6413], ["Ga", 0.8336, 0.6632, 0.6352], ["Ga", 0.837, 0.1675, 0.6406], ["N", 0.1706, 0.6694, 0.6251], ["N", 0.3417, 0.0053, 0.6245], ["N", 0.1639, 0.1641, 0.624], ["N", 0.3321, 0.4998, 0.6233], ["N", 0.5017, 0.8302, 0.6217], ["N", 0.5025, 0.3344, 0.626], ["N", 0.6657, 0.6645, 0.6233], ["N", 0.8333, 0.9982, 0.6257], ["N", 0.6758, 0.1739, 0.6238], ["N", 0.8345, 0.4954, 0.6239], ["N", 0.0075, 0.8325, 0.625], ["N", 0.9996, 0.3305, 0.6236], ["Ga", 0.1678, 0.6679, 0.5801], ["Ga", 0.3339, 0.0007, 0.5798], ["Ga", 0.1659, 0.1663, 0.5798], ["Ga", 0.3331, 0.5003, 0.5795], ["Ga", 0.5003, 0.8321, 0.5786], ["Ga", 0.5009, 0.3338, 0.5806], ["Ga", 0.6655, 0.6664, 0.5794], ["Ga", 0.8331, 0.9999, 0.5806], ["Ga", 0.6691, 0.169, 0.5796], ["Ga", 0.8328, 0.4982, 0.5796], ["Ga", 0.0022, 0.8341, 0.5801], ["Ga", 0.9996, 0.3322, 0.5795], ["N", 0.0, 0.5, 0.565], ["N", 0.1667, 0.8333, 0.565], ["N", 0.0, 0.0, 0.565], ["N", 0.1667, 0.3333, 0.565], ["N", 0.3333, 0.6667, 0.565], ["N", 0.3333, 0.1667, 0.565], ["N", 0.5, 0.5, 0.565], ["N", 0.6667, 0.8333, 0.565], ["N", 0.5, 0.0, 0.565], ["N", 0.6667, 0.3333, 0.565], ["N", 0.8333, 0.6667, 0.565], ["N", 0.8333, 0.1667, 0.565], ["Ga", 0.0, 0.5, 0.5205], ["Ga", 0.1667, 0.8333, 0.5205], ["Ga", 0.0, 0.0, 0.5205], ["Ga", 0.1667, 0.3333, 0.5205], ["Ga", 0.3333, 0.6667, 0.5205], ["Ga", 0.3333, 0.1667, 0.5205], ["Ga", 0.5, 0.5, 0.5205], ["Ga", 0.6667, 0.8333, 0.5205], ["Ga", 0.5, 0.0, 0.5205], ["Ga", 0.6667, 0.3333, 0.5205], ["Ga", 0.8333, 0.6667, 0.5205], ["Ga", 0.8333, 0.1667, 0.5205], ["N", 0.1667, 0.6667, 0.5059], ["N", 0.3333, 1.0, 0.5059], ["N", 0.1667, 0.1667, 0.5059], ["N", 0.3333, 0.5, 0.5059], ["N", 0.5, 0.8333, 0.5059], ["N", 0.5, 0.3333, 0.5059], ["N", 0.6667, 0.6667, 0.5059], ["N", 0.8333, 1.0, 0.5059], ["N", 0.6667, 0.1667, 0.5059], ["N", 0.8333, 0.5, 0.5059], ["N", 0.0, 0.8333, 0.5059], ["N", 1.0, 0.3333, 0.5059], ["Ga", 0.1667, 0.6667, 0.4614], ["Ga", 0.3333, 1.0, 0.4614], ["Ga", 0.1667, 0.1667, 0.4614], ["Ga", 0.3333, 0.5, 0.4614], ["Ga", 0.5, 0.8333, 0.4614], ["Ga", 0.5, 0.3333, 0.4614], ["Ga", 0.6667, 0.6667, 0.4614], ["Ga", 0.8333, 1.0, 0.4614], ["Ga", 0.6667, 0.1667, 0.4614], ["Ga", 0.8333, 0.5, 0.4614], ["Ga", 0.0, 0.8333, 0.4614], ["Ga", 1.0, 0.3333, 0.4614], ["N", 0.0, 0.5, 0.4468], ["N", 0.1667, 0.8333, 0.4468], ["N", 0.0, 0.0, 0.4468], ["N", 0.1667, 0.3333, 0.4468], ["N", 0.3333, 0.6667, 0.4468], ["N", 0.3333, 0.1667, 0.4468], ["N", 0.5, 0.5, 0.4468], ["N", 0.6667, 0.8333, 0.4468], ["N", 0.5, 0.0, 0.4468], ["N", 0.6667, 0.3333, 0.4468], ["N", 0.8333, 0.6667, 0.4468], ["N", 0.8333, 0.1667, 0.4468], ["Ga", 0.0, 0.5, 0.4022], ["Ga", 0.1667, 0.8333, 0.4022], ["Ga", 0.0, 0.0, 0.4022], ["Ga", 0.1667, 0.3333, 0.4022], ["Ga", 0.3333, 0.6667, 0.4022], ["Ga", 0.3333, 0.1667, 0.4022], ["Ga", 0.5, 0.5, 0.4022], ["Ga", 0.6667, 0.8333, 0.4022], ["Ga", 0.5, 0.0, 0.4022], ["Ga", 0.6667, 0.3333, 0.4022], ["Ga", 0.8333, 0.6667, 0.4022], ["Ga", 0.8333, 0.1667, 0.4022], ["N", 0.1667, 0.6667, 0.3877], ["N", 0.3333, 1.0, 0.3877], ["N", 0.1667, 0.1667, 0.3877], ["N", 0.3333, 0.5, 0.3877], ["N", 0.5, 0.8333, 0.3877], ["N", 0.5, 0.3333, 0.3877], ["N", 0.6667, 0.6667, 0.3877], ["N", 0.8333, 1.0, 0.3877], ["N", 0.6667, 0.1667, 0.3877], ["N", 0.8333, 0.5, 0.3877], ["N", 0.0, 0.8333, 0.3877], ["N", 1.0, 0.3333, 0.3877], ["H", 0.3333, 1.0, 0.3644], ["H", 0.1667, 0.1667, 0.3644], ["H", 0.3333, 0.5, 0.3644], ["H", 0.5, 0.8333, 0.3644], ["H", 0.6667, 0.6667, 0.3644], ["H", 0.6667, 0.1667, 0.3644], ["H", 0.8333, 0.5, 0.3644], ["H", 0.0, 0.8333, 0.3644], ["H", 1.0, 0.3333, 0.3644], ["Ga", 0.9977, 0.4968, 0.0036], ["Ga", 0.1644, 0.8391, 0.9994], ["Ga", 0.9957, 0.0003, 0.9995], ["Ga", 0.16, 0.3324, 0.0009], ["Ga", 0.3324, 0.6669, 0.0039], ["Ga", 0.3272, 0.1651, 0.9958], ["Ga", 0.4983, 0.4999, 0.0007], ["Ga", 0.6671, 0.8356, 0.0014], ["Ga", 0.4963, 0.9983, 0.9978], ["Ga", 0.6665, 0.3333, 0.9986], ["Ga", 0.8301, 0.6682, 0.001], ["Ga", 0.8345, 0.168, 0.9998], ["N", 0.1639, 0.6707, 0.0147], ["N", 0.3324, 0.0033, 0.0135], ["N", 0.1642, 0.1666, 0.0135], ["N", 0.3293, 0.4973, 0.0157], ["N", 0.5003, 0.8357, 0.015], ["N", 0.4963, 0.3294, 0.0126], ["N", 0.6646, 0.6668, 0.0151], ["N", 0.8336, 0.0024, 0.0158], ["N", 0.6645, 0.165, 0.0129], ["N", 0.8301, 0.5015, 0.0151], ["N", 0.9975, 0.8348, 0.0143], ["N", 0.9972, 0.3313, 0.0169], ["Ga", 0.1661, 0.668, 0.0594], ["Ga", 0.3338, 0.0013, 0.0581], ["Ga", 0.1669, 0.1665, 0.0583], ["Ga", 0.3327, 0.4989, 0.0596], ["Ga", 0.501, 0.835, 0.0593], ["Ga", 0.4989, 0.3317, 0.0579], ["Ga", 0.6664, 0.6667, 0.0593], ["Ga", 0.8341, 0.0009, 0.0594], ["Ga", 0.6663, 0.1661, 0.0581], ["Ga", 0.832, 0.5, 0.0593], ["Ga", 0.9999, 0.8339, 0.0589], ["Ga", 0.9997, 0.3322, 0.0602], ["N", 0.0, 0.5, 0.0737], ["N", 0.1667, 0.8333, 0.0737], ["N", 0.0, 0.0, 0.0737], ["N", 0.1667, 0.3333, 0.0737], ["N", 0.3333, 0.6667, 0.0737], ["N", 0.3333, 0.1667, 0.0737], ["N", 0.5, 0.5, 0.0737], ["N", 0.6667, 0.8333, 0.0737], ["N", 0.5, 0.0, 0.0737], ["N", 0.6667, 0.3333, 0.0737], ["N", 0.8333, 0.6667, 0.0737], ["N", 0.8333, 0.1667, 0.0737], ["Ga", 0.0, 0.5, 0.1183], ["Ga", 0.1667, 0.8333, 0.1183], ["Ga", 0.0, 0.0, 0.1183], ["Ga", 0.1667, 0.3333, 0.1183], ["Ga", 0.3333, 0.6667, 0.1183], ["Ga", 0.3333, 0.1667, 0.1183], ["Ga", 0.5, 0.5, 0.1183], ["Ga", 0.6667, 0.8333, 0.1183], ["Ga", 0.5, 0.0, 0.1183], ["Ga", 0.6667, 0.3333, 0.1183], ["Ga", 0.8333, 0.6667, 0.1183], ["Ga", 0.8333, 0.1667, 0.1183], ["N", 0.1667, 0.6667, 0.1328], ["N", 0.3333, 1.0, 0.1328], ["N", 0.1667, 0.1667, 0.1328], ["N", 0.3333, 0.5, 0.1328], ["N", 0.5, 0.8333, 0.1328], ["N", 0.5, 0.3333, 0.1328], ["N", 0.6667, 0.6667, 0.1328], ["N", 0.8333, 1.0, 0.1328], ["N", 0.6667, 0.1667, 0.1328], ["N", 0.8333, 0.5, 0.1328], ["N", 0.0, 0.8333, 0.1328], ["N", 1.0, 0.3333, 0.1328], ["Ga", 0.1667, 0.6667, 0.1774], ["Ga", 0.3333, 1.0, 0.1774], ["Ga", 0.1667, 0.1667, 0.1774], ["Ga", 0.3333, 0.5, 0.1774], ["Ga", 0.5, 0.8333, 0.1774], ["Ga", 0.5, 0.3333, 0.1774], ["Ga", 0.6667, 0.6667, 0.1774], ["Ga", 0.8333, 1.0, 0.1774], ["Ga", 0.6667, 0.1667, 0.1774], ["Ga", 0.8333, 0.5, 0.1774], ["Ga", 0.0, 0.8333, 0.1774], ["Ga", 1.0, 0.3333, 0.1774], ["N", 0.0, 0.5, 0.1919], ["N", 0.1667, 0.8333, 0.1919], ["N", 0.0, 0.0, 0.1919], ["N", 0.1667, 0.3333, 0.1919], ["N", 0.3333, 0.6667, 0.1919], ["N", 0.3333, 0.1667, 0.1919], ["N", 0.5, 0.5, 0.1919], ["N", 0.6667, 0.8333, 0.1919], ["N", 0.5, 0.0, 0.1919], ["N", 0.6667, 0.3333, 0.1919], ["N", 0.8333, 0.6667, 0.1919], ["N", 0.8333, 0.1667, 0.1919], ["Ga", 0.0, 0.5, 0.2365], ["Ga", 0.1667, 0.8333, 0.2365], ["Ga", 0.0, 0.0, 0.2365], ["Ga", 0.1667, 0.3333, 0.2365], ["Ga", 0.3333, 0.6667, 0.2365], ["Ga", 0.3333, 0.1667, 0.2365], ["Ga", 0.5, 0.5, 0.2365], ["Ga", 0.6667, 0.8333, 0.2365], ["Ga", 0.5, 0.0, 0.2365], ["Ga", 0.6667, 0.3333, 0.2365], ["Ga", 0.8333, 0.6667, 0.2365], ["Ga", 0.8333, 0.1667, 0.2365], ["N", 0.1667, 0.6667, 0.2511], ["N", 0.3333, 1.0, 0.2511], ["N", 0.1667, 0.1667, 0.2511], ["N", 0.3333, 0.5, 0.2511], ["N", 0.5, 0.8333, 0.2511], ["N", 0.5, 0.3333, 0.2511], ["N", 0.6667, 0.6667, 0.2511], ["N", 0.8333, 1.0, 0.2511], ["N", 0.6667, 0.1667, 0.2511], ["N", 0.8333, 0.5, 0.2511], ["N", 0.0, 0.8333, 0.2511], ["N", 1.0, 0.3333, 0.2511], ["H", 0.3333, 1.0, 0.2743], ["H", 0.1667, 0.1667, 0.2743], ["H", 0.3333, 0.5, 0.2743], ["H", 0.5, 0.8333, 0.2743], ["H", 0.6667, 0.6667, 0.2743], ["H", 0.6667, 0.1667, 0.2743], ["H", 0.8333, 0.5, 0.2743], ["H", 0.0, 0.8333, 0.2743], ["H", 1.0, 0.3333, 0.2743], ["Hf", 0.8856, 0.7178, 0.77], ["O", 0.2101, 0.4699, 0.8578], ["Hf", 0.8784, 0.5333, 0.9369], ["O", 0.499, 0.332, 0.7208], ["Hf", 0.8133, 0.7848, 0.7033], ["O", 0.0184, 0.4613, 0.825], ["O", 0.2888, 0.6144, 0.9053], ["O", 0.1948, 0.738, 0.8616], ["O", 0.7188, 0.4511, 0.9069], ["O", 0.543, 0.0622, 0.8014], ["O", 0.0749, 0.6491, 0.9177], ["O", 0.9768, 0.9542, 0.6811], ["Be", 0.5629, 0.2354, 0.7136], ["O", 0.1471, 0.3534, 0.9585], ["O", 0.4157, 0.7265, 0.8407], ["Hf", 0.8772, 0.0237, 0.8714], ["Hf", 0.033, 0.796, 0.8621], ["Be", 0.844, 0.0214, 0.9477], ["O", 0.3797, 0.7046, 0.6795], ["Be", 0.6423, 0.3083, 0.9247], ["O", 0.9114, 0.1726, 0.758], ["O", 0.7133, 0.6651, 0.7401], ["O", 0.8299, 0.6659, 0.9574], ["O", 0.5265, 0.3005, 0.8141], ["O", 0.7182, 0.0769, 0.8657], ["Be", 0.7497, 0.4667, 0.8722], ["O", 0.687, 0.3306, 0.6845], ["Be", 0.2508, 0.4242, 0.7639], ["O", 0.7687, 0.7801, 0.7933], ["O", 0.9715, 0.4554, 0.963], ["O", 0.413, 0.9595, 0.8481], ["O", 0.1533, 0.3679, 0.7927], ["Be", 0.7897, 0.3682, 0.7608], ["Be", 0.0523, 0.0236, 0.7128], ["O", 0.0917, 0.1192, 0.8944], ["O", 0.2438, 0.1607, 0.8355], ["Be", 0.3213, 0.6212, 0.7367], ["O", 0.3223, 0.7682, 0.7418], ["O", 0.3239, 0.6604, 0.962], ["O", 0.5809, 0.668, 0.9042], ["Be", 0.5493, 0.4532, 0.8258], ["O", 0.9267, 0.5778, 0.8675], ["O", 0.6548, 0.7822, 0.6807], ["O", 0.2966, 0.1676, 0.6803], ["Be", 0.5158, 0.0282, 0.9241], ["O", 0.1645, 0.8536, 0.9565], ["O", 0.807, 0.2987, 0.7919], ["Hf", 0.3198, 0.3339, 0.7068], ["O", 0.9183, 0.9271, 0.7374], ["O", 0.4649, 0.9671, 0.9566], ["O", 0.4562, 0.5028, 0.6802], ["Be", 0.183, 0.0205, 0.764], ["O", 0.3418, 0.1165, 0.7752], ["Be", 0.3163, 0.9059, 0.8784], ["O", 0.6935, 0.3552, 0.9574], ["O", 0.9196, 0.8084, 0.8987], ["Hf", 0.8624, 0.5017, 0.7018], ["O", 0.9611, 0.7018, 0.7247], ["Hf", 0.3873, 0.0985, 0.8185], ["Hf", 0.0136, 0.3062, 0.7141], ["Be", 0.6967, 0.1983, 0.878], ["O", 0.8711, 0.1692, 0.9586], ["O", 0.7475, 0.3279, 0.8577], ["O", 0.8482, 0.1686, 0.6844], ["O", 0.6317, 0.9944, 0.7267], ["Hf", 0.678, 0.0858, 0.768], ["Hf", 0.2786, 0.7762, 0.9348], ["O", 0.777, 0.0523, 0.8062], ["Be", 0.1322, 0.7945, 0.8007], ["O", 0.9594, 0.9261, 0.84], ["O", 0.8145, 0.6347, 0.6767], ["O", 0.8111, 0.9704, 0.9132], ["O", 0.1731, 0.9913, 0.7251], ["Be", 0.3149, 0.7981, 0.8378], ["O", 0.9802, 0.3693, 0.9101], ["Be", 0.4916, 0.6574, 0.6921], ["Hf", 0.4932, 0.3267, 0.7671], ["Hf", 0.3231, 0.4914, 0.9386], ["O", 0.5795, 0.9893, 0.6724], ["O", 0.1761, 0.9236, 0.8228], ["O", 0.7086, 0.8514, 0.8482], ["Hf", 0.2106, 0.2769, 0.8641], ["O", 0.3337, 0.3537, 0.7537], ["O", 0.2558, 0.7494, 0.8027], ["Be", 0.6994, 0.0588, 0.6954], ["O", 0.0948, 0.1764, 0.7244], ["Be", 0.9918, 0.0774, 0.7559], ["O", 0.9011, 0.3986, 0.7344], ["O", 0.7882, 0.5037, 0.7745], ["Be", 0.9848, 0.3261, 0.9457], ["O", 0.4433, 0.0766, 0.7095], ["O", 0.9791, 0.989, 0.9566], ["O", 0.7093, 0.8642, 0.9609], ["Be", 0.107, 0.8307, 0.7326], ["O", 0.35, 0.5993, 0.7771], ["O", 0.3309, 0.4007, 0.8997], ["Hf", 0.5951, 0.9448, 0.8319], ["O", 0.0074, 0.2035, 0.8467], ["O", 0.4228, 0.4541, 0.8442], ["Be", 0.105, 0.0254, 0.8179], ["Be", 0.2919, 0.0377, 0.6987], ["O", 0.1097, 0.8397, 0.768], ["O", 0.4113, 0.9025, 0.9037], ["Be", 0.3737, 0.7712, 0.7758], ["Hf", 0.9513, 0.2482, 0.8051], ["O", 0.4864, 0.5143, 0.9598], ["Hf", 0.0784, 0.5258, 0.8825], ["O", 0.2453, 0.8781, 0.6819], ["O", 0.5438, 0.5112, 0.7903], ["O", 0.1578, 0.3366, 0.6794], ["Hf", 0.2257, 0.5498, 0.8157], ["O", 0.6994, 0.5242, 0.8429], ["O", 0.198, 0.463, 0.7327], ["O", 0.638, 0.2456, 0.7489], ["O", 0.5438, 0.8492, 0.7832], ["O", 0.6081, 0.1719, 0.9086], ["Hf", 0.5746, 0.6814, 0.7689], ["Hf", 0.4326, 0.5951, 0.8734], ["Hf", 0.7539, 0.7678, 0.927], ["Hf", 0.4215, 0.8853, 0.7042], ["O", 0.0765, 0.0557, 0.7834], ["O", 0.9694, 0.6876, 0.8124], ["O", 0.0015, 0.4854, 0.6793], ["Hf", 0.1358, 0.0104, 0.9285], ["Be", 0.8076, 0.8431, 0.8248], ["O", 0.2867, 0.1454, 0.954], ["Hf", 0.8293, 0.469, 0.8209], ["O", 0.4751, 0.6565, 0.7278], ["O", 0.1991, 0.9373, 0.8903]]}, "definitions": "The barrier for holes is the channel's valence edge less the insulator's, and that for electrons is the insulator's conduction edge less the channel's. By our own rule, the glass's valence edge passes over one filled level for every 20 anions, which in oxides usually puts it 0.2 to 0.7 eV under the highest, and with nitrogen can put it further. Its conduction edge passes over up to as many empty levels that are spread over fewer than ten atoms.", "run_times": ["r²SCAN and HSE06 on the channel's crystal (4 atoms): 11 s on 16 vCPUs (Intel Xeon).", "melt, quench and vibrations of the glass with PET-MAD, 6 runs (115 atoms): 3,082 to 3,896 s each on 4 vCPUs (AMD EPYC).", "r²SCAN relaxation of the glass in the DFT code, 6 runs (115 atoms): 161 to 520 s each on 16 vCPUs (AMD EPYC, Intel Xeon).", "levels of the glass in the DFT code, once with HSE06 and twice with dielectric-dependent PBE0, 6 runs (115 atoms): 367 to 739 s each on 16 vCPUs (AMD EPYC, Intel Xeon).", "melt and quench of the insulator on the channel with PET-MAD, 10 runs (297 atoms): 761 to 1,941 s each on 16 vCPUs (AMD EPYC, Intel Xeon).", "r²SCAN relaxation of the stack in the DFT code, 10 runs (387 atoms): 468 to 1,566 s each on 16 vCPUs (AMD EPYC, Intel Xeon)."]}